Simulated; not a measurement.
{"molecule": "Si(OMe)3(dmp)", "what": "The cross section and rate for the ionisation of (3-dimethylaminopropyl)trimethoxysilane by electrons, with its polarisability, in the gas", "formula": "C8H21NO3Si", "ligands": {"OMe": "methoxo", "dmp": "3-dimethylaminopropyl"}, "about": "Each species is calculated as one molecule in vacuum, in its lowest form found. Molecules are chosen to fill series, and some have never been made.", "series": ["The ions of Si(dmp)X3, in the gas", "The ions of Si(OMe)3X, in the gas"], "method": {"structure": "The lowest form found of the neutral, a singlet, from starts that the learned potential OrbMol-v2 proposed. It was relaxed in ωB97X-D3(BJ), in PySCF.", "cross_section": "The binary-encounter-Bethe (BEB) model of Kim and Rudd (Phys. Rev. A 50, 3954), a formula with no fitted constant, on the binding and kinetic energies of Hartree–Fock orbitals from PySCF 2.15.1. Those are in def2-TZVP. The level with the largest share (99%) of the orbital that ωB97X-D3(BJ)'s ion lacks is moved to ωB97M-V's vertical ionisation energy, as is any that lies above that, and the others keep Hartree–Fock's energies, which are often too deep. The rates depend strongly on those levels, so they're rougher than the peak. It's the total over all the ions that a collision gives, but leaves out excitation followed by autoionisation. Orbitals of like energies are listed together. Atoms beyond Ne have that basis uncontracted, and SBKJC core potentials, after Huo and Kim (Chem. Phys. Lett. 319, 576). Ionisation from those cores is left out.", "on_G₀W₀'s_levels": "The same sum, on ωB97X-D3(BJ)'s orbitals in that basis, with their binding energies from PySCF's G₀W₀ (density-fitted, by analytic continuation), and with no level moved. Each estimates a band of the photoelectron spectrum, without spin–orbit coupling, though beyond about 20 eV a real band often breaks up into satellites. Levels that DFT puts deeper than 40 eV only keep DFT's energies, and are marked so. A level's make-up is Löwdin's, in the free atoms' orbitals.", "dipole_and_polarisability": "ωB97M-V without its VV10 term, in PySCF, with all electrons in x2c-TZVPPall and diffuse functions. The polarisability is the electronic part alone, from the dipole in small static fields."}, "checks_against_measurements": ["On 13 measured peak cross sections of main-group molecules (etchants, CO2 and halides of Si, Ga, Ge and Sn), BEB on Hartree–Fock's levels is off by a mean of 1.54 Å² (20.6%), and it misses the limits that were set beforehand (20% in values, 50% in their differences, and 85% of those with the right sign). Its mean signed error is -9.8%, and its largest is 3.71 Å². Its differences between related molecules are 38% off, and 10 of the 11 that are clearly not zero have the right sign. On those 13, BEB on G₀W₀'s levels is off by 22.7%, and misses the limits too. On 7 more (alcohols, oxides of nitrogen and C2H2), which are too few to judge, the two are off by 12.5% and 20.6%, or 16.1% and 19.5% with a rough value for SiMe4.", "The rates, and the cross sections away from the peak, aren't checked.", "On 240 measured photoelectron bands up to 20 eV, of 50 small closed-shell molecules with no metal (matched in order), G₀W₀ is off by a mean of 0.24 eV (1.6%) and at most 1.0 eV, which passes the limit of 3% that was set beforehand. On 58 measured first bands of closed shells, many with heavy atoms, G₀W₀ is off by a mean of 0.15 eV (1.3%) and at most 0.5 eV, which passes the limit of 3% that was set beforehand. Radicals' aren't checked.", "On 16 measured polarisabilities (of hydrides, halides, three metallocenes and OsO4), ωB97M-V is off by a mean of 0.31 Å³ (3.6%), which passes the limit of 6% that was set beforehand, as do its trends. It had no case like this one, so this counts as unchecked."], "vertical_ionisation_energy_eV": {"ωB97M-V": 8.05, "PBE0-D3(BJ)": 7.82, "r²SCAN-D4": 7.62, "B2GP-PLYP-D3(BJ)": 8.02}, "Hartree–Fock_orbitals_[binding_eV,kinetic_eV,electrons]": [[9.5, 44.8, 2, "moved to the ionisation energy"], [11.2, 43.5, 2], [11.9, 53.5, 4], [12.5, 43.1, 6], [12.7, 40.7, 2], [13.1, 37.3, 2], [13.4, 43.6, 2], [13.5, 35.7, 2], [13.7, 31.9, 2], [14.2, 30.8, 2], [14.6, 29.1, 2], [15.3, 29.8, 2], [15.7, 29.9, 2], [15.7, 38.8, 2], [16.2, 36.5, 4], [16.6, 34.7, 2], [16.6, 40.5, 4], [17.2, 33.0, 4], [17.6, 30.8, 2], [17.8, 40.8, 2], [18.0, 33.5, 2], [19.3, 40.9, 2], [20.9, 35.4, 2], [22.7, 36.4, 2], [24.8, 41.0, 6], [25.5, 36.7, 4], [28.3, 35.8, 2], [33.3, 45.9, 2], [36.0, 70.7, 4], [36.9, 65.0, 2], [305.9, 436.0, 16], [422.9, 601.9, 2], [558.7, 794.3, 6]], "BEB_cross_section_Å²": {"10 eV": 0.351, "12 eV": 0.764, "15 eV": 2.92, "20 eV": 8.89, "30 eV": 18.9, "50 eV": 28.0, "70 eV": 30.4, "100 eV": 30.1, "200 eV": 24.5, "500 eV": 14.6, "1000 eV": 8.92}, "its_peak": {"eV": 80, "Å²": 30.6}, "BEB_rate_coefficient_for_Maxwellian_electrons_m³_per_s": {"kT = 2 eV": {"value": 6e-16, "with_the_methods'_highest_and_lowest_ionisation_energies": [6e-16, 7.2e-16]}, "kT = 3 eV": {"value": 4.7e-15, "with_the_methods'_highest_and_lowest_ionisation_energies": [4.7e-15, 5.2e-15]}, "kT = 5 eV": {"value": 3.3e-14, "with_the_methods'_highest_and_lowest_ionisation_energies": [3.3e-14, 3.4e-14]}, "kT = 10 eV": {"value": 1.9e-13, "with_the_methods'_highest_and_lowest_ionisation_energies": [1.9e-13, 1.9e-13]}}, "on_G₀W₀'s_levels": {"G₀W₀_levels_[binding_eV,kinetic_eV,electrons,make-up]": [[8.3, 46.7, 2, "62% N 2p, 20% H 1s"], [10.2, 50.9, 2, "52% O 2p, 28% C 2p"], [10.4, 58.4, 2, "77% O 2p"], [10.7, 56.2, 2, "70% O 2p"], [11.2, 51.2, 4, "57% O 2p"], [11.7, 37.5, 4, "48% C 2p, 30% H 1s"], [12.1, 45.0, 2, "39% O 2p, 28% C 2p"], [12.3, 37.7, 2, "55% C 2p, 24% H 1s"], [12.8, 34.4, 4, "54% C 2p, 30% H 1s"], [13.3, 31.5, 2, "60% C 2p, 30% H 1s"], [13.7, 30.5, 2, "59% C 2p, 32% H 1s"], [14.2, 31.1, 2, "59% C 2p, 28% H 1s"], [14.6, 29.0, 2, "60% C 2p, 30% H 1s"], [14.6, 38.0, 2, "46% C 2p, 24% O 2p"], [15.0, 33.9, 4, "50% C 2p, 26% H 1s"], [15.2, 42.9, 2, "41% O 2p, 38% C 2p"], [15.3, 32.4, 2, "53% C 2p, 22% H 1s"], [15.4, 38.4, 2, "41% C 2p, 31% O 2p"], [15.8, 33.8, 4, "46% C 2p, 22% O 2p"], [16.2, 38.2, 2, "38% C 2p, 34% O 2p"], [16.4, 32.0, 4, "46% C 2p"], [17.6, 40.6, 2, "39% O 2p, 28% C 2p"], [18.8, 36.3, 2, "33% H 1s, 31% C 2p"], [20.2, 37.4, 2, "32% C 2s, 30% H 1s"], [22.1, 42.7, 6, "39% C 2s, 30% H 1s"], [22.6, 37.6, 4, "44% C 2s, 27% H 1s"], [24.5, 36.7, 2, "58% C 2s, 20% H 1s"], [28.3, 46.6, 2, "41% N 2s, 29% C 2s"], [30.5, 70.9, 4, "66% O 2s"], [31.4, 64.3, 2, "62% O 2s"], [279.9, 435.5, 16, "99% C 1s", "DFT's"], [391.8, 601.4, 2, "100% N 1s", "DFT's"], [522.3, 793.8, 6, "100% O 1s", "DFT's"]], "BEB_cross_section_Å²": {"10 eV": 0.265, "12 eV": 1.16, "15 eV": 4.3, "20 eV": 11.8, "30 eV": 23.1, "50 eV": 32.7, "70 eV": 35.0, "100 eV": 34.3, "200 eV": 27.5, "500 eV": 16.3, "1000 eV": 9.9}, "its_peak": {"eV": 76, "Å²": 35.1}, "BEB_rate_coefficient_for_Maxwellian_electrons_m³_per_s": {"kT = 2 eV": 7.8e-16, "kT = 3 eV": 6.3e-15, "kT = 5 eV": 4.3e-14, "kT = 10 eV": 2.3e-13}, "agreement": "Its first level, at 8.35 eV, is 4% above ωB97M-V's vertical ionisation energy. Its peak is 15% above that on Hartree–Fock's levels, and its rate at kT = 3 eV is 35% above theirs."}, "in_ωB97M-V": {"dipole_moment_D": 0.39, "mean_polarisability_Å³": 21.2}, "atoms_in_ωB97X-D3(BJ)_Å": "Si 0.000 0.000 0.000; C 2.086 0.920 1.435; O 0.704 0.647 1.360; H 2.449 1.447 0.535; H 2.678 -0.006 1.553; H 2.275 1.558 2.314; C -2.108 0.878 1.454; O -1.593 0.135 0.364; H -1.844 1.947 1.377; H -1.728 0.504 2.417; H -3.205 0.785 1.439; C 0.045 2.263 -1.395; O 0.489 0.926 -1.269; H -1.055 2.313 -1.478; H 0.355 2.878 -0.530; H 0.485 2.697 -2.306; C 0.672 -1.724 -0.209; C 0.586 -2.377 -1.592; C -0.858 -2.500 -2.071; N -1.478 -1.186 -2.188; C -1.128 -0.518 -3.430; C -2.917 -1.219 -1.996; H 1.726 -1.676 0.113; H 0.163 -2.355 0.542; H 1.171 -1.788 -2.317; H 1.041 -3.382 -1.571; H -0.913 -3.068 -3.025; H -1.426 -3.078 -1.323; H -0.038 -0.457 -3.538; H -1.514 0.512 -3.418; H -1.547 -1.040 -4.319; H -3.441 -1.801 -2.785; H -3.151 -1.655 -1.015; H -3.310 -0.191 -2.003", "run_times": ["ωB97X-D3(BJ) relaxations of a neutral species, with its vibrations, and its single points in four functionals and with spin–orbit coupling, and its ions at that structure, its Hartree–Fock orbitals and its dipole in small fields, in PySCF (34 atoms): 2,835 s on 16 vCPUs (AMD EPYC).", "ωB97X-D3(BJ) single points of a neutral and its cation, with the neutral's Hartree–Fock orbitals and G0W0 levels, in PySCF (34 atoms): 772 s on 16 vCPUs (AMD EPYC)."]}